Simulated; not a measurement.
{"formula": "WMoS4", "space_group": "Cmm2", "property": "one free layer's structure and bands, and the energy to peel it off the crystal", "method": {"name": "r²SCAN+rVV10, with HSE06 for the gap that is marked so", "program": "dft", "known_error": "In our tests its exfoliation energies lay within the wide scatter of measurements for three crystals and 35% under the one measurement for a fourth, the gaps of 11 monolayers were on average a fifth narrower than tunnelling spectra give on a substrate (which itself narrows them), and the ionisation energies of three dichalcogenides were within 0.15 eV of the usual values on a substrate, so that with the narrow gaps their affinities came out 0.4 to 0.6 eV too large, while wide-gap BN's ionisation energy was 1.5 eV too small. Those tests were all without HSE06."}, "notes": ["X lies along the layer's a, and Y along its b.", "The layer's other figures leave out spin–orbit coupling.", "The shortest contact between the crystal's layers is S–S.", "The layer was relaxed with about 14 Å of vacuum between its images, keeping its symmetry, and wasn't tested for distortions or unstable vibrations. Its cell is converged to about 0.3% by its stress, with any steps made between relaxations in fixed cells.", "The space group and the ground state are the bulk crystal's, as are the sizes of the errors in the later notes, though their warnings about the method hold for the layer too."], "caution": "Some of these results are doubtful; see the notes after them.", "values": {"exfoliation_energy_meV_per_Å2": 20.8, "exfoliation_energy_meV_per_atom": 60, "exfoliation_energy_from_a_better_stacking_meV_per_Å2": 22.5, "layer_band_gap_eV": 1.84, "layer_gap_is_direct": null, "layer_least_direct_gap_eV": 1.86, "layer_least_direct_gap_at": "a point 0.7 of the way from Γ to X", "layer_band_gap_hse06_eV": 2.21, "layer_band_gap_with_spin_orbit_eV": 1.7, "layer_ionisation_energy_eV": 6.07, "layer_electron_affinity_eV": 4.23, "layer_magnetic_order": "none", "layer_thickness_between_outermost_nuclei_Å": 3.12, "layer_strain_when_freed_percent": {"least": -0.2, "greatest": 0.1}, "layer_spacing_in_the_crystal_Å": 6.32, "shortest_contact_between_layers_Å": 3.58}, "structure": {"free_layer": {"layer_group_in_its_standard_setting": "pm2m", "cell": {"a": 3.172, "b": 5.494, "gamma": 90.0}, "columns": ["element", "x", "y", "height_Å"], "atoms": [["W", 0.0, 0.1657, 0.0], ["Mo", 0.5, 0.668, 0.0], ["S", 0.0, 0.8341, -1.56], ["S", 0.5, 0.3331, -1.557], ["S", 0.5, 0.3331, 1.557], ["S", 0.0, 0.8341, 1.56]], "relaxed_in": "r²SCAN+rVV10"}, "bulk_crystal": {"cell": {"a": 3.179, "b": 12.644, "c": 5.488}, "sites": [["W", "2a", 0, 0, 0], ["Mo", "2b", 0, 0.5, 0.4978], ["S", "4e", 0, 0.1233, 0.3318], ["S", "4e", 0, 0.3769, 0.833]], "relaxed_in": "r²SCAN+rVV10", "starting_structure": "a calculated one from the Open Quantum Materials Database"}}, "ground_state": {"method": "r²SCAN+rVV10", "program": "dft", "energy_above_hull_meV_per_atom": 3, "magnetic_order": "none"}, "notes_on_the_results": {"notes": ["By an estimate from runs of rigid layers, the crystal would gain 1.7 meV/Å² by sliding its layers to another stacking.", "The layer's gap comes out indirect, with its valence top at Γ and its conduction bottom at a point 0.7 of the way from Γ to X, but by under 0.1 eV, too little for the method to settle.", "In HSE06, by the DFT code, at the same positions and without spin–orbit coupling, the layer's gap is 2.21 eV, direct or nearly so. The crystal's gap in HSE06 is 1.53 eV.", "In the DFT code's r²SCAN+rVV10, the layer's gap is 1.70 eV with spin–orbit coupling and 1.84 eV without.", "The remaining notes are on the crystal's structure and ground state.", "At its size, the gap in r²SCAN+rVV10 is typically 20 to 40% too narrow, by our tests, and can be under half the real one."]}, "run_times": {"this_property": ["r²SCAN+rVV10 single point, 27 runs (6 atoms): from 5 s (18 k-points) to 20 s (175 k-points) on 4 vCPUs, summing to 5.3 min.", "r²SCAN+rVV10 relaxation in a fixed cell, 4 runs (6 atoms, 35 k-points, cell with vacuum): from 8 s (4 steps) to 12 s (5 steps) on 4 vCPUs (AMD EPYC), summing to 42 s.", "r²SCAN+rVV10 single point with band energies, 5 runs (6 atoms): from 7 s (30 k-points, bands at 13 k-points) to 37 s (35 k-points, bands at 59 k-points, cell with vacuum) on 4 vCPUs, summing to 92 s.", "HSE06 single point with band energies, 2 runs (6 atoms): 15 s (162 k-points, bands at 3 k-points) and 17 s (30 k-points, bands at 5 k-points) on 16 vCPUs (AMD EPYC).", "r²SCAN+rVV10+SOC single point with band energies, 2 runs (6 atoms, 18 k-points): 9 s (bands at 14 k-points) and 14 s (with a search for the band edges over many further k-points) on 16 vCPUs (AMD EPYC).", "Together these used 45 vCPU-minutes."]}}